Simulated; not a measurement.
{"formula": "Ba4SrGa5Sn", "space_group": "P-6m2", "property": "plasma frequency and Fermi velocity", "method": {"name": "r²SCAN", "program": "The DFT code and BoltzTraP2 26.3.1", "known_error": "In our tests on 28 metals, its plasma frequencies missed the measured ones by 13% in the median and were mostly too high, most of all in the magnets Fe and FeSn, at 1.7 and 2.6 times the measured."}, "notes": ["BoltzTraP2 interpolated the bands from 364 irreducible k-points. The sums over the Fermi surface are at 300 K, without spin–orbit coupling. The plasma frequency is Drude's, unscreened. All electrons are taken to have one mean free path λ, which isn't calculated. Correlations that make electrons heavier are left out."], "values": {"plasma_frequency_eV": 2.5, "rms_fermi_velocity_1e5_m_per_s": 5.34, "resistivity_times_mean_free_path_1e-16_ohm_m2": 47.3, "lowest_plasma_frequency_eV": 1.87, "highest_plasma_frequency_eV": 2.76, "resistivity_times_mean_free_path_along_best_axis_1e-16_ohm_m2": 43.3, "resistivity_times_mean_free_path_along_worst_axis_1e-16_ohm_m2": 58.1}, "structure": {"cell": {"a": 5.958, "c": 10.861}, "sites": [["Ba", "2g", 0, 0, 0.3302], ["Ba", "2h", "1/3", "2/3", 0.204], ["Sr", "1e", "2/3", "1/3", 0], ["Ga", "2i", "2/3", "1/3", 0.3269], ["Ga", "3k", 0.485, 0.515, 0.5], ["Sn", "1a", 0, 0, 0]], "relaxed_in": "r²SCAN", "starting_structure": "a calculated one from the Open Quantum Materials Database"}, "ground_state": {"method": "r²SCAN", "program": "dft", "energy_above_hull_meV_per_atom": 12, "magnetic_order": "none"}, "notes_on_the_results": {"notes": ["The plasma frequency is 2.76 eV in the ab plane and 1.87 along c, with a root mean square of 2.50. On their own k-mesh, these sums have 0.25 states per eV and atom at the Fermi level.", "The resistivity times λ is 43.3 × 10⁻¹⁶ Ω m² in the ab plane and 58.1 along c, with a harmonic mean of 47.3."]}, "run_times": {"this_property": ["r²SCAN single point with band energies (11 atoms, 196 k-points, bands at 30 k-points): 33 s on 4 vCPUs (AMD EPYC).", "r²SCAN single point with band energies, 6 runs (11 atoms, 196 k-points): from 18 s (bands at 64 k-points) to 55 s (bands at 320 k-points) on 16 vCPUs (AMD EPYC), summing to 3.7 min.", "BoltzTraP2, band interpolation and Boltzmann transport, 4 runs (11 atoms, 5 bands): from 3 s (150 irreducible k-points) to 5 s (30 irreducible k-points) on 4 vCPUs (AMD EPYC), summing to 15 s.", "Together these used 63 vCPU-minutes."]}}